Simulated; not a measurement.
{"formula": "Ca2Ni2Zn", "space_group": "Immm", "property": "orbital make-up of the electronic states", "method": {"name": "r²SCAN, with Löwdin's projections of the states", "program": "our DFT code", "known_error": "In our tests on 61 crystals, our DFT code and VASP agreed within 0.05 eV on a centre and 1 point on a share nine times in ten, but another choice of orbitals often changes a share by 10 to 60% of itself, and typically moves a centre by 0.1 eV, or by 0.3 for an early metal's d and 0.7 for a metal's p."}, "notes": ["Our DFT code projects the states on free atoms' orbitals, made orthogonal by Löwdin's method, and our own script averages over energy, so counts and shares are approximate.", "A shell's centre is the mean energy of the middle 80% of its filled states, over all its element's atoms, and its marks are the means around their 10% and 90% points. Its count includes its share of the bonds, so a formally empty shell has one too.", "In our tests against measurement (in arXiv:1505.05245 and arXiv:2007.11150), r²SCAN put the d states of Zn and Cd 1.6 to 3.2 eV too high.", "Energies are from the Fermi level, and states are counted down to −12 eV, or −17 for Zn 3d. A shell may have gaps between its marks, so its centre is a mean and needn't be a level. Weight in a distant band can pull a mark far out, and the centre too.", "Densities of states are of both spins, and are converged to about 5%, except beside narrow peaks and in dips. Those at the Fermi level are averaged over about 0.1 eV, so beside a steep edge they take in its tail.", "The empty d shell of Ca is projected on for the shares, and not for the counts.", "The d shell of Ca is wide enough to take in part of the neighbours' states, so its weight at the Fermi level can be too high."], "caution": "Some of these results are doubtful; see the notes after them.", "values": {"filled_shells": {"Ni 3d": {"electrons_per_atom": 9.1, "centre_eV": -1.51, "lower_mark_eV": -2.2, "upper_mark_eV": -0.8}, "Zn 3d": {"electrons_per_atom": 10.0, "centre_eV": -7.25, "lower_mark_eV": -7.4, "upper_mark_eV": -7.2}}, "states_at_the_fermi_level_per_eV_per_atom": 0.51, "mean_states_per_eV_per_atom_in_ranges_from_the_fermi_level": {"−1.5 to 0 eV": 1.56, "−0.3 to 0 eV": 0.51, "0 to 0.3 eV": 0.48, "0 to 1.5 eV": 0.59}, "shares_at_the_fermi_level_percent": {"Ni 3d": 34, "Ca 3d": 25, "the rest": 40}, "states_at_the_fermi_level_per_eV_per_atom_of_its_element": {"Ca 3d": 0.33, "Ni 3d": 0.43, "Zn 3d": 0.012}}, "structure": {"cell": {"a": 4.124, "b": 5.243, "c": 8.747}, "sites": [["Ca", "4i", 0, 0, 0.3032], ["Ni", "4g", 0, 0.2572, 0], ["Zn", "2b", 0, 0.5, 0.5]], "relaxed_in": "r²SCAN", "starting_structure": "a calculated one from the Open Quantum Materials Database"}, "ground_state": {"method": "r²SCAN", "program": "our DFT code", "energy_above_hull_meV_per_atom": 0, "magnetic_order": "none"}, "notes_on_the_results": {"notes": ["Within 1.5 eV of the Fermi level the density of states, per eV and atom and averaged over about 0.1 eV, is highest (4.58) at −1.35 eV. It stays above half of that from −1.68 to −1.23 eV, which reaches beyond those 1.5 eV. Within 1.5 eV of the Fermi level it is lowest (0.47) at +0.20 eV.", "The rest of the states lies in shells that aren't named, such as most elements' outer s, or in no orbital, as between the atoms. At the Fermi level it is so large that the named shells are a poor description. Most metals' empty p shells aren't projected on, so their neighbours' counts and shares take in part of that weight."]}, "run_times": {"this_property": ["Our DFT code, r²SCAN single point with density of states, 2 runs (5 atoms, 10×10×10 k-mesh, 18×18×18 k-mesh for the density of states): 19 to 23 s each on 16 vCPUs (AMD EPYC).", "Of these, the runs added for the analysis of the shells (methods run: r²SCAN) used 5.1 vCPU-minutes.", "Of these, the runs added for the analysis of the Fermi level (methods run: r²SCAN) used 6.1 vCPU-minutes.", "A calculation may also rest on runs that weren't added for it."]}}